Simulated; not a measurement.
{"series": "AlN with 6 X on cation sites and 6 Zr on cation sites, in a cell of 48 formula units, stress-free", "what_changes": "the element X", "about": "These values are gathered from the members' own records, and the series may have further members that aren't given here. A pair of members is compared in the methods that have both. The methods disagree on it if two put it in opposite orders, each by more than any stated margin, and it's otherwise too close to tell if one is within that margin. Signs are counted likewise. A percentage is null where the mean size is within the margin. Agreement between methods doesn't show that they're right.", "quantities": [{"quantity": "the rock salt phase's energy over the wurtzite phase's, in meV per formula unit", "methods_and_checks": ["DFT, from structures that the learned potential PET-MAD proposed. Each semilocal functional has its own relaxations, and any other method is a single point on those of r²SCAN+rVV10. Rock salt's cations are always quasi-random. The nearest checks against measurements follow, for r²SCAN+rVV10. The dopant's share past which rock salt is lower than wurtzite, against where it first appears in films: 33% off on 4 values (mark 25%). This missed our marks. It's 49% against 35 to 40% in AlScN, 37% against 58% in ZnMgO, and 19% against 30% in AlCrN."], "members": [{"member": "Mg", "r²SCAN+rVV10": 171.9, "r²SCAN": 214.6, "PBEsol": 89.5, "LDA": 73.1, "HSE06": 168.2}, {"member": "Ca", "r²SCAN+rVV10": 253.2, "r²SCAN": 296.5, "PBEsol": 163.9, "LDA": 147.3, "HSE06": 258.6}, {"member": "Zn", "r²SCAN+rVV10": 270.2, "r²SCAN": 314.1, "PBEsol": 188.2, "LDA": 178.5, "HSE06": 267.6}, {"member": "Be", "r²SCAN+rVV10": 247.3, "r²SCAN": 283.7, "PBEsol": 163.9, "LDA": 152.6, "HSE06": 237.7}, {"member": "Sr", "note": "No value, as the rock salt phase distorted past our own limit of 0.40 Å rms."}], "agreement": {"margin": 2.0, "all methods": {"on_each_member's_sign": {"agree": 4, "disagree": 0}, "on_each_pair's_order": {"agree": 5, "disagree": 1}}, "r²SCAN against r²SCAN+rVV10": {"on_each_member's_sign": {"agree": 4, "disagree": 0}, "on_each_pair's_order": {"agree": 6, "disagree": 0}, "mean_difference": 41.6, "mean_absolute_difference_as_percent_of_the_mean_size": 17.6, "mean_absolute_difference_in_changes_between_members_as_percent_of_their_mean_size": 7.7}, "PBEsol against r²SCAN+rVV10": {"on_each_member's_sign": {"agree": 4, "disagree": 0}, "on_each_pair's_order": {"agree": 5, "disagree": 0, "too_close_to_tell": 1}, "mean_difference": -84.3, "mean_absolute_difference_as_percent_of_the_mean_size": 35.8, "mean_absolute_difference_in_changes_between_members_as_percent_of_their_mean_size": 7.6}, "LDA against r²SCAN+rVV10": {"on_each_member's_sign": {"agree": 4, "disagree": 0}, "on_each_pair's_order": {"agree": 5, "disagree": 1}, "mean_difference": -97.8, "mean_absolute_difference_as_percent_of_the_mean_size": 41.5, "mean_absolute_difference_in_changes_between_members_as_percent_of_their_mean_size": 15.5}, "HSE06 against r²SCAN+rVV10": {"on_each_member's_sign": {"agree": 4, "disagree": 0}, "on_each_pair's_order": {"agree": 6, "disagree": 0}, "mean_difference": -2.62, "mean_absolute_difference_as_percent_of_the_mean_size": 2.3, "mean_absolute_difference_in_changes_between_members_as_percent_of_their_mean_size": 15.3}}}, {"quantity": "the wurtzite phase's gap, in eV", "methods_and_checks": ["DFT, from structures that the learned potential PET-MAD proposed. Each semilocal functional has its own relaxations, and any other method is a single point on those of r²SCAN+rVV10. The gap counts a defect's level. The nearest checks against measurements follow. The HSE06 gap, against AlScN, AlBN, AlYN and ZnMgO films: 12% off on 13 values (mark 10%); the changes are 39% off; 7 of 8 go the right way. This missed our marks."], "members": [{"member": "Mg", "r²SCAN+rVV10": 2.22, "r²SCAN": 2.23, "PBEsol": 1.87, "LDA": 1.83, "HSE06": 3.01}, {"member": "Ca", "r²SCAN+rVV10": 1.81, "r²SCAN": 1.83, "PBEsol": 1.51, "LDA": 1.47, "HSE06": 2.6}, {"member": "Zn", "r²SCAN+rVV10": 2.03, "r²SCAN": 2.05, "PBEsol": 1.73, "LDA": 1.69, "HSE06": 2.86}, {"member": "Be", "r²SCAN+rVV10": 2.59, "r²SCAN": 2.62, "PBEsol": 2.22, "LDA": 2.18, "HSE06": 3.38}, {"member": "Sr", "r²SCAN+rVV10": 1.47, "r²SCAN": 1.51, "PBEsol": 1.21, "LDA": 1.16, "HSE06": 2.25}], "agreement": {"margin": 0.03, "all methods": {"on_each_member's_sign": {"agree": 5, "disagree": 0}, "on_each_pair's_order": {"agree": 10, "disagree": 0}}, "r²SCAN against r²SCAN+rVV10": {"on_each_member's_sign": {"agree": 5, "disagree": 0}, "on_each_pair's_order": {"agree": 10, "disagree": 0}, "mean_difference": 0.024, "mean_absolute_difference_as_percent_of_the_mean_size": 1.2, "mean_absolute_difference_in_changes_between_members_as_percent_of_their_mean_size": 2.6}, "PBEsol against r²SCAN+rVV10": {"on_each_member's_sign": {"agree": 5, "disagree": 0}, "on_each_pair's_order": {"agree": 10, "disagree": 0}, "mean_difference": -0.316, "mean_absolute_difference_as_percent_of_the_mean_size": 15.6, "mean_absolute_difference_in_changes_between_members_as_percent_of_their_mean_size": 10.2}, "LDA against r²SCAN+rVV10": {"on_each_member's_sign": {"agree": 5, "disagree": 0}, "on_each_pair's_order": {"agree": 10, "disagree": 0}, "mean_difference": -0.358, "mean_absolute_difference_as_percent_of_the_mean_size": 17.7, "mean_absolute_difference_in_changes_between_members_as_percent_of_their_mean_size": 9.4}, "HSE06 against r²SCAN+rVV10": {"on_each_member's_sign": {"agree": 5, "disagree": 0}, "on_each_pair's_order": {"agree": 10, "disagree": 0}, "mean_difference": 0.796, "mean_absolute_difference_as_percent_of_the_mean_size": 39.3, "mean_absolute_difference_in_changes_between_members_as_percent_of_their_mean_size": 3.8}}}, {"quantity": "the barrier to uniform reversal by the layered hexagonal structure, in meV per formula unit", "methods_and_checks": ["DFT, from structures that the learned potential PET-MAD proposed. Each semilocal functional has its own relaxations, and any other method is a single point on those of r²SCAN+rVV10. A barrier is its top over the starting state, so it leaves out the larger climb from any lower structure on the way. Barriers have no measured values. The nearest checks against measurements follow, for r²SCAN+rVV10. The steepest slope of a uniform reversal's energy against its polarisation, in stress-free cells, against alloy films' coercive fields: 4.0 times as large on 9 values (mark 50%). This missed our marks. In clamped AlScN it's 6 times. Films switch by nuclei and moving walls. That slope's relative changes, against those of coercive fields: the changes are 39% off; 12 of 14 go the right way. This met our marks."], "members": [{"member": "Mg", "r²SCAN+rVV10": 121.2, "r²SCAN": 130.0, "PBEsol": 91.6, "LDA": 87.9, "HSE06": 117.6}, {"member": "Ca", "r²SCAN+rVV10": 169.9, "r²SCAN": 180.0, "PBEsol": 130.5, "LDA": 125.6, "HSE06": 167.1}, {"member": "Zn", "r²SCAN+rVV10": 170.4, "r²SCAN": 179.7, "PBEsol": 137.3, "LDA": 136.5, "HSE06": 165.5}, {"member": "Be", "r²SCAN+rVV10": 173.9, "r²SCAN": 181.5, "PBEsol": 139.0, "LDA": 138.5, "HSE06": 168.4}, {"member": "Sr", "r²SCAN+rVV10": 211.4, "r²SCAN": 219.4, "PBEsol": 168.3, "LDA": 167.4, "HSE06": 203.7}], "agreement": {"margin": 2.0, "all methods": {"on_each_member's_sign": {"agree": 5, "disagree": 0}, "on_each_pair's_order": {"agree": 7, "disagree": 0, "too_close_to_tell": 3}}, "r²SCAN against r²SCAN+rVV10": {"on_each_member's_sign": {"agree": 5, "disagree": 0}, "on_each_pair's_order": {"agree": 7, "disagree": 0, "too_close_to_tell": 3}, "mean_difference": 8.76, "mean_absolute_difference_as_percent_of_the_mean_size": 5.2, "mean_absolute_difference_in_changes_between_members_as_percent_of_their_mean_size": 3.4}, "PBEsol against r²SCAN+rVV10": {"on_each_member's_sign": {"agree": 5, "disagree": 0}, "on_each_pair's_order": {"agree": 8, "disagree": 0, "too_close_to_tell": 2}, "mean_difference": -36.0, "mean_absolute_difference_as_percent_of_the_mean_size": 21.3, "mean_absolute_difference_in_changes_between_members_as_percent_of_their_mean_size": 18.1}, "LDA against r²SCAN+rVV10": {"on_each_member's_sign": {"agree": 5, "disagree": 0}, "on_each_pair's_order": {"agree": 8, "disagree": 0, "too_close_to_tell": 2}, "mean_difference": -38.2, "mean_absolute_difference_as_percent_of_the_mean_size": 22.5, "mean_absolute_difference_in_changes_between_members_as_percent_of_their_mean_size": 17.4}, "HSE06 against r²SCAN+rVV10": {"on_each_member's_sign": {"agree": 5, "disagree": 0}, "on_each_pair's_order": {"agree": 8, "disagree": 0, "too_close_to_tell": 2}, "mean_difference": -4.9, "mean_absolute_difference_as_percent_of_the_mean_size": 2.9, "mean_absolute_difference_in_changes_between_members_as_percent_of_their_mean_size": 6.3}}}, {"quantity": "the barrier on the lowest free path found, in meV per formula unit", "methods_and_checks": ["DFT, from structures that the learned potential PET-MAD proposed. Each semilocal functional has its own relaxations, and any other method is a single point on those of r²SCAN+rVV10. A barrier is its top over the starting state, so it leaves out the larger climb from any lower structure on the way. On a free path the rows of atoms needn't reverse in step, so its barrier depends on the cell's size. The main method is r²SCAN+rVV10. The other methods have only the saddle that is highest in the main one. Barriers have no measured values. The nearest checks against measurements follow, for r²SCAN+rVV10. The steepest slope of a uniform reversal's energy against its polarisation, in stress-free cells, against alloy films' coercive fields: 4.0 times as large on 9 values (mark 50%). This missed our marks. In clamped AlScN it's 6 times. Films switch by nuclei and moving walls. That slope's relative changes, against those of coercive fields: the changes are 39% off; 12 of 14 go the right way. This met our marks."], "members": [{"member": "Mg", "r²SCAN+rVV10": 65.8, "r²SCAN": 62.7, "PBEsol": 63.1, "LDA": 66.1, "HSE06": 62.5}, {"member": "Ca", "r²SCAN+rVV10": 54.4, "r²SCAN": 51.3, "PBEsol": 52.3, "LDA": 55.0, "HSE06": 50.4}, {"member": "Zn", "r²SCAN+rVV10": 72.8, "r²SCAN": 70.5, "PBEsol": 70.2, "LDA": 72.5, "HSE06": 69.9}, {"member": "Be", "r²SCAN+rVV10": 55.5, "r²SCAN": 52.5, "PBEsol": 56.4, "LDA": 58.3, "HSE06": 53.0}, {"member": "Sr", "r²SCAN+rVV10": 41.5, "r²SCAN": 37.4, "PBEsol": 45.3, "LDA": 47.1, "HSE06": 37.4}], "agreement": {"margin": 2.0, "all methods": {"on_each_member's_sign": {"agree": 5, "disagree": 0}, "on_each_pair's_order": {"agree": 9, "disagree": 0, "too_close_to_tell": 1}}, "r²SCAN against r²SCAN+rVV10": {"on_each_member's_sign": {"agree": 5, "disagree": 0}, "on_each_pair's_order": {"agree": 9, "disagree": 0, "too_close_to_tell": 1}, "mean_difference": -3.12, "mean_absolute_difference_as_percent_of_the_mean_size": 5.4, "mean_absolute_difference_in_changes_between_members_as_percent_of_their_mean_size": 5.0}, "PBEsol against r²SCAN+rVV10": {"on_each_member's_sign": {"agree": 5, "disagree": 0}, "on_each_pair's_order": {"agree": 9, "disagree": 0, "too_close_to_tell": 1}, "mean_difference": -0.54, "mean_absolute_difference_as_percent_of_the_mean_size": 4.2, "mean_absolute_difference_in_changes_between_members_as_percent_of_their_mean_size": 22.3}, "LDA against r²SCAN+rVV10": {"on_each_member's_sign": {"agree": 5, "disagree": 0}, "on_each_pair's_order": {"agree": 9, "disagree": 0, "too_close_to_tell": 1}, "mean_difference": 1.8, "mean_absolute_difference_as_percent_of_the_mean_size": 3.3, "mean_absolute_difference_in_changes_between_members_as_percent_of_their_mean_size": 19.3}, "HSE06 against r²SCAN+rVV10": {"on_each_member's_sign": {"agree": 5, "disagree": 0}, "on_each_pair's_order": {"agree": 9, "disagree": 0, "too_close_to_tell": 1}, "mean_difference": -3.36, "mean_absolute_difference_as_percent_of_the_mean_size": 5.8, "mean_absolute_difference_in_changes_between_members_as_percent_of_their_mean_size": 5.8}}}, {"quantity": "the polarisation that reverses by the layered hexagonal structure, in μC/cm²", "methods_and_checks": ["DFT, from structures that the learned potential PET-MAD proposed. Each semilocal functional has its own relaxations, and any other method is a single point on those of r²SCAN+rVV10. The nearest checks against measurements follow, for r²SCAN+rVV10. The polarisation, against the remanent one of AlScN, AlBN, AlYN, AlGdN, GaScN and ZnMgO films: 7% off on 15 values (mark 10%); the changes are 37% off; 6 of 6 go the right way. This met our marks."], "members": [{"member": "Mg", "r²SCAN+rVV10": 117.6, "r²SCAN": 117.9, "PBEsol": 116.1, "LDA": 117.1}, {"member": "Ca", "r²SCAN+rVV10": 115.2, "r²SCAN": 115.4, "PBEsol": 113.9, "LDA": 114.9}, {"member": "Zn", "r²SCAN+rVV10": 120.6, "r²SCAN": 120.6, "PBEsol": 119.5, "LDA": 120.8}, {"member": "Be", "r²SCAN+rVV10": 120.3, "r²SCAN": 120.1, "PBEsol": 119.8, "LDA": 121.3}, {"member": "Sr", "r²SCAN+rVV10": 117.8, "r²SCAN": 117.7, "PBEsol": 116.8, "LDA": 118.5}], "agreement": {"margin": 0.3, "all methods": {"on_each_member's_sign": {"agree": 5, "disagree": 0}, "on_each_pair's_order": {"agree": 8, "disagree": 1, "too_close_to_tell": 1}}, "r²SCAN against r²SCAN+rVV10": {"on_each_member's_sign": {"agree": 5, "disagree": 0}, "on_each_pair's_order": {"agree": 8, "disagree": 0, "too_close_to_tell": 2}, "mean_difference": 0.04, "mean_absolute_difference_as_percent_of_the_mean_size": 0.1, "mean_absolute_difference_in_changes_between_members_as_percent_of_their_mean_size": 9.6}, "PBEsol against r²SCAN+rVV10": {"on_each_member's_sign": {"agree": 5, "disagree": 0}, "on_each_pair's_order": {"agree": 8, "disagree": 0, "too_close_to_tell": 2}, "mean_difference": -1.08, "mean_absolute_difference_as_percent_of_the_mean_size": 0.9, "mean_absolute_difference_in_changes_between_members_as_percent_of_their_mean_size": 17.0}, "LDA against r²SCAN+rVV10": {"on_each_member's_sign": {"agree": 5, "disagree": 0}, "on_each_pair's_order": {"agree": 8, "disagree": 0, "too_close_to_tell": 2}, "mean_difference": 0.22, "mean_absolute_difference_as_percent_of_the_mean_size": 0.5, "mean_absolute_difference_in_changes_between_members_as_percent_of_their_mean_size": 29.6}}}]}